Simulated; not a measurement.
{"formula": "Ti5CuZn2", "space_group": "I4/mmm", "property": "plasma frequency and Fermi velocity", "method": {"name": "r²SCAN", "program": "The DFT code and BoltzTraP2 26.3.1", "known_error": "In our tests on 28 metals, its plasma frequencies missed the measured ones by 13% in the median and were mostly too high, most of all in the magnets Fe and FeSn, at 1.7 and 2.6 times the measured."}, "notes": ["BoltzTraP2 interpolated the bands from 570 irreducible k-points. The sums over the Fermi surface are at 300 K, without spin–orbit coupling. The plasma frequency is Drude's, unscreened. All electrons are taken to have one mean free path λ, which isn't calculated. Correlations that make electrons heavier are left out.", "These are the figures of the magnetic order that is given, and can change much with that order.", "The remaining notes are on the crystal's structure and ground state.", "r²SCAN can give a metal moments that are too large, or that the real one lacks, and can choose the wrong order."], "values": {"plasma_frequency_eV": 2.86, "rms_fermi_velocity_1e5_m_per_s": 2.8, "resistivity_times_mean_free_path_1e-16_ohm_m2": 18.9, "lowest_plasma_frequency_eV": 1.07, "highest_plasma_frequency_eV": 3.42, "resistivity_times_mean_free_path_along_best_axis_1e-16_ohm_m2": 13.6, "resistivity_times_mean_free_path_along_worst_axis_1e-16_ohm_m2": 86.2}, "structure": {"cell": {"a": 3.928, "c": 16.167}, "sites": [["Ti", "2a", 0, 0, 0], ["Ti", "8g", 0, 0.5, 0.1275], ["Cu", "2b", 0, 0, 0.5], ["Zn", "4e", 0, 0, 0.2512]], "relaxed_in": "r²SCAN", "starting_structure": "a calculated one from the Alexandria database"}, "ground_state": {"method": "r²SCAN", "program": "dft", "energy_above_hull_meV_per_atom": 72, "magnetic_order": "antiferromagnetic"}, "notes_on_the_results": {"notes": ["The plasma frequency is 3.42 eV in the ab plane and 1.07 along c, with a root mean square of 2.86. On their own k-mesh, these sums have 0.62 states per eV and atom at the Fermi level.", "The resistivity times λ is 13.6 × 10⁻¹⁶ Ω m² in the ab plane and 86.2 along c, with a harmonic mean of 18.9."]}, "run_times": {"this_property": ["r²SCAN single point with band energies, 8 runs (16 atoms, 392 k-points, spin-polarised): from 18 s (bands at 44 k-points) to 3.3 min (bands at 320 k-points) on 16 vCPUs, summing to 8.8 min.", "BoltzTraP2, band interpolation and Boltzmann transport, 4 runs (16 atoms, 28 bands): from 5 s (44 irreducible k-points) to 11 s (570 irreducible k-points) on 4 vCPUs (Intel Xeon), summing to 27 s.", "Together these used 2.4 vCPU-hours."]}}